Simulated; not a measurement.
{"formula": "Au2InSnBi", "space_group": "C2/m", "property": "orbital make-up of the electronic states", "method": {"name": "r²SCAN+rVV10, with Löwdin's projections of the states", "program": "our DFT code", "known_error": "In our tests on 61 crystals, our DFT code and VASP agreed within 0.05 eV on a centre and 1 point on a share nine times in ten, but another choice of orbitals often changes a share by 10 to 60% of itself, and typically moves a centre by 0.1 eV, or by 0.3 for an early metal's d and 0.7 for a metal's p."}, "notes": ["Our DFT code projects the states on free atoms' orbitals, made orthogonal by Löwdin's method, and our own script averages over energy, so counts and shares are approximate.", "A shell's centre is the mean energy of the middle 80% of its filled states, over all its element's atoms, and its marks are the means around their 10% and 90% points. Its count includes its share of the bonds, so a formally empty shell has one too.", "Energies are from the Fermi level, and states are counted down to −12 eV, or −17 for In 5s, In 5p, Sn 5s, Sn 5p, Bi 6s and Bi 6p. A shell may have gaps between its marks, so its centre is a mean and needn't be a level. Weight in a distant band can pull a mark far out, and the centre too.", "Densities of states are of both spins, and are converged to about 5%, except beside narrow peaks and in dips. Those at the Fermi level are averaged over about 0.1 eV, so beside a steep edge they take in its tail.", "The rest of the states lies in shells that aren't named, such as most elements' outer s, or in no orbital, as between the atoms. Most metals' empty p shells aren't projected on, so their neighbours' counts and shares take in part of that weight.", "These states are calculated without spin–orbit coupling, which would split Au 5d, Bi 6p, In 5p and Sn 5p."], "values": {"filled_shells": {"Au 5d": {"electrons_per_atom": 9.6, "centre_eV": -5.17, "lower_mark_eV": -6.2, "upper_mark_eV": -3.9}, "In 5s": {"electrons_per_atom": 1.3, "centre_eV": -5.72, "lower_mark_eV": -8.7, "upper_mark_eV": -1.1}, "In 5p": {"electrons_per_atom": 2.1, "centre_eV": -3.94, "lower_mark_eV": null, "upper_mark_eV": -0.8}, "Sn 5s": {"electrons_per_atom": 1.7, "centre_eV": -7.0, "lower_mark_eV": -9.5, "upper_mark_eV": -1.5}, "Sn 5p": {"electrons_per_atom": 2.5, "centre_eV": -3.53, "lower_mark_eV": -7.4, "upper_mark_eV": -0.7}, "Bi 6s": {"electrons_per_atom": 1.9, "centre_eV": -10.97, "lower_mark_eV": -12.3, "upper_mark_eV": -4.6}, "Bi 6p": {"electrons_per_atom": 3.2, "centre_eV": -3.05, "lower_mark_eV": -6.6, "upper_mark_eV": -0.6}}, "states_at_the_fermi_level_per_eV_per_atom": 0.39, "mean_states_per_eV_per_atom_in_ranges_from_the_fermi_level": {"−1.5 to 0 eV": 0.39, "−0.3 to 0 eV": 0.38, "0 to 0.3 eV": 0.38, "0 to 1.5 eV": 0.39}, "shares_at_the_fermi_level_percent": {"Bi 6p": 29, "Sn 5p": 18, "In 5p": 16, "Au 5d": 10, "In 5s": 7, "Sn 5s": 7, "Bi 6s": 2, "the rest": 11}, "states_at_the_fermi_level_per_eV_per_atom_of_its_element": {"Au 5d": 0.099, "In 5s": 0.13, "In 5p": 0.31, "Sn 5s": 0.13, "Sn 5p": 0.36, "Bi 6s": 0.048, "Bi 6p": 0.57}}, "structure": {"cell": {"a": 13.769, "b": 4.435, "c": 10.366, "beta": 128.35}, "sites": [["Au", "4i", 0.0915, 0, 0.2917], ["Au", "4i", 0.2193, 0, 0.8693], ["In", "4i", 0.1273, 0, 0.0477], ["Sn", "4i", 0.2594, 0, 0.6395], ["Bi", "4i", 0.4637, 0, 0.3211]], "relaxed_in": "r²SCAN+rVV10", "starting_structure": "a calculated one from the Alexandria database"}, "ground_state": {"method": "r²SCAN+rVV10", "program": "our DFT code", "energy_above_hull_meV_per_atom": 76, "magnetic_order": "none"}, "notes_on_the_results": {"notes": ["Part of In 5p lies far down, among the s bands, which pull its lower mark down to −8.5 eV, so that isn't given as a value.", "Within 1.5 eV of the Fermi level the density of states, per eV and atom and averaged over about 0.1 eV, is highest (0.48) at the upper end of that range. Within 1.5 eV of the Fermi level it is lowest (0.31) at −0.45 eV."]}, "run_times": {"this_property": ["Our DFT code, r²SCAN+rVV10 single point with density of states (10 atoms, 9×9×9 k-mesh, 16×16×16 k-mesh for the density of states): 2.3 min on 16 vCPUs (AMD EPYC)."]}}